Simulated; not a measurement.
{"step": "cyclo[CCHCHCHCH]* → CHCHCHCHC*", "face": "NiSi(010)", "about": "Part of a network of reactions for the thermal atomic layer deposition of NiSi on itself. The slab was cut from the crystal at rev-vdW-DF2's lattice (a = 5.156, b = 3.364, c = 5.600 Å), and is 6.7 Å thick, with its lowest 40% of atoms held and Ni and Si outermost. In rev-vdW-DF2 its surface energy is 16% above that of the lowest face that was tried, (111), at chemical potentials midway between those of the film's equilibria with its two neighbouring solids. In rev-vdW-DF2's tests of this slab with Cl, CO and an adatom, a finer k-mesh than the energies' moved an energy of adsorption by up to 0.01 eV (0.9%), a wider cell (where the site was the same) by 0.05 eV (3.9%), and more held layers by 0.03 eV (2.3%), where the percentages are of those energies' mean size. Large adsorbates in the wide cell also shift the top atoms sideways, by up to 0.5 Å, which those tests don't cover. ", "method": "Plane-wave PAW DFT in our DFT code. rev-vdW-DF2 made the structures and vibrations, from starts that learned potentials proposed, and r²SCAN+rVV10, optB88-vdW and RPBE are single points on those structures. optB88-vdW is close kin to rev-vdW-DF2, so their agreement shows little, and RPBE has no dispersion, so it binds large fragments too weakly. A star marks what is adsorbed. Each fragment is alone in its cell on a clean face, where a film that grows is crowded and rough. Energies are electronic, with no zero-point energy unless they say so. The slab is Ni40Si40, with its lowest 32 atoms held, in a cell of 1.16 nm² by 25 Å, with a dipole correction. Its k-mesh is 2×2 shifted for structures and 3×3 shifted for energies, which are extrapolated from a Gaussian smearing of 0.2 eV. Each energy had a search for lower electronic states. rev-vdW-DF2's also tested for a magnet, and the other methods have spin only where it found one. Wavenumbers are with the slab held still, so by the reduced mass the stretch of a bond to one of its atoms is too low, by up to about half where that atom is much the lighter. Reactants and products are each at their lowest found, and apart, from runs that aren't among those timed here. Atoms count as bonded within 1.22 times the sum of their covalent radii plus 0.1 Å, and hollows of different stacking aren't told apart.", "search": "The learned potential PET-MAD began 18 scans and 40 guesses with the bonds half made, and refined the lowest, which it also tried at 24 other places. Another learned potential climbed from 32 copies of the lowest tops. DFT tried 2 of the lowest paths, and a lower one may exist. Moves between sites and conformers are taken to be faster than the step. One calculator jumped between all these structures, which is the likely cause of any warning on its trajectory's energy.", "known_errors": ["Against 15 barriers of small molecules on Ru, Rh, Ir and NiAl, derived from measurements (three are those of functionals that match molecular beams, one of them RPBE), the mean absolute error was 0.41 eV (46% of the mean size) in rev-vdW-DF2, 0.50 (55%) in r²SCAN+rVV10, 0.35 (39%) in optB88-vdW and 0.16 (18%) in RPBE. On average rev-vdW-DF2 put the 7 from the gas 0.56 eV (77%) too low, the 5 splittings on the surface 0.29 eV (31%) too low and the 3 recombinations 0.28 eV (22%) too high. In rev-vdW-DF2, 29 differences between them of over 0.2 eV (0.87 on average) were 58% off, and 86% had the right sign. So rev-vdW-DF2 missed our pass mark (0.2 eV and 25%, with differences under 50% off and 85% right in sign). RPBE met it. Trends between faces are barely tested. No measured case had a halogen, a precursor or a large ligand, or was on Mo or a silicide.", "A random 162 steps were searched again on PET-MAD alone, about three times as hard and from another seed. In rev-vdW-DF2 its top was over 0.1 eV lower (about 14% of a typical barrier) in 24, and that much higher in 11. Only 10 of the lower ones were converged saddles that lead to the products, and those were at most 0.5 eV lower.", "As a test of the program alone, VASP made r²SCAN+rVV10 single points on the same structures for 1099 steps of smaller fragments without spin. Its barriers differed from our DFT code's by a mean 0.004 eV (0.6% of their mean size), and by at most 0.03."], "outcome": "The top is a saddle that was converged on DFT's forces, with a negative curvature along its mode. DFT relaxations from its two sides gave the structures before and after it. Those could stop at 0.05 eV/Å, so either may be a shelf and no true minimum.", "top_above_the_reactants_eV": {"rev-vdW-DF2": 1.4, "r²SCAN+rVV10": 1.45, "optB88-vdW": 1.49, "RPBE": 1.58, "range": "0.18 eV, 12% of their mean size (0.09 eV without RPBE)"}, "reaction_energy_eV": {"rev-vdW-DF2": -0.34, "r²SCAN+rVV10": -0.38, "optB88-vdW": -0.38, "RPBE": -0.17, "range": "0.21 eV, 66% of their mean size (0.04 eV without RPBE)", "signs": "agree"}, "rates": {"about": "By transition-state theory, at kT/h over the highest in free energy of the top and the two sides, with no tunnelling, diffusion or count of equivalent paths. Where two fragments meet, a constant is per site, and is to be multiplied by both coverages. The adsorbate's atoms vibrate harmonically on a rigid slab, with imaginary modes and those under 50 cm⁻¹ raised to that, which understates the entropy of what is loosely bound.", "°C": [200, 300, 400], "forward": {"rev-vdW-DF2_zero_point_change_to_the_top_eV": -0.08, "rev-vdW-DF2_prefactor_over_the_top_at_300_°C_per_s": "1.4e+12", "log10_rate_constant_per_s": {"rev-vdW-DF2": [-2.0, 0.5, 2.2], "r²SCAN+rVV10": [-2.6, 0.0, 1.8], "optB88-vdW": [-3.0, -0.3, 1.5], "RPBE": [-3.9, -1.1, 0.9], "range": [1.9, 1.6, 1.3], "range_without_RPBE": [1.0, 0.8, 0.7]}}, "backward": {"rev-vdW-DF2_zero_point_change_to_the_top_eV": -0.06, "rev-vdW-DF2_prefactor_over_the_top_at_300_°C_per_s": "5.2e+12", "log10_rate_constant_per_s": {"rev-vdW-DF2": [-5.2, -2.0, 0.2], "r²SCAN+rVV10": [-6.1, -2.8, -0.5], "optB88-vdW": [-6.6, -3.2, -0.8], "RPBE": [-5.4, -2.2, 0.1], "range": [1.4, 1.2, 1.0], "range_without_RPBE": [1.4, 1.2, 1.0]}}}, "in_rev-vdW-DF2": {"apart": {"cyclo[CCHCHCHCH]*": "C to 2 Si; C to 1 Si; C to 1 Ni", "CHCHCHCHC*": "C to 2 Si; C to 1 Ni (×3); C to 1 Ni and 1 Si"}, "along_the_path": {"before": {"eV_against_the_top_on_the_structures_mesh": -1.31, "parting_C1–C2_Å": 1.43, "bonded": "C to 1 Ni and 1 Si; C to 1 Ni (×2); C to 1 Si (×2)"}, "top": {"eV_against_the_top_on_the_structures_mesh": 0.0, "parting_C1–C2_Å": 2.04, "bonded": "C to 1 Ni and 1 Si; C to 2 Ni; C to 1 Ni; C to 1 Si (×2)"}, "after": {"eV_against_the_top_on_the_structures_mesh": -0.39, "parting_C1–C2_Å": 2.71, "bonded": "C to 2 Ni and 2 Si; C to 2 Ni; C to 1 Si (×2)"}}, "at_the_top": {"bonds_to_the_slab_Å": {"C1–Si(s)": [1.85], "C1–Ni(s)": [1.91], "C2–Ni(s)": [1.94, 2.22], "C4–Ni(s)": [2.25], "C6–Si(s)": [1.95], "C8–Si(s)": [1.93]}, "own_bonds_Å": {"C2–H3": 1.1, "C2–C4": 1.39, "C4–H5": 1.09, "C4–C6": 1.51, "C6–H7": 1.1, "C1–C8": 1.48, "C6–C8": 1.55, "C8–H9": 1.1}, "bader_charge_e": -2.15, "bader_charges_e": {"C1": -0.92, "C2": -0.23, "H3": 0.06, "C4": -0.1, "H5": 0.06, "C6": -0.56, "H7": 0.03, "C8": -0.53, "H9": 0.04}, "work_function_eV": {"clean": 5.01, "with_it": 4.34}, "d_band_centre_of_the_bonded_atoms_when_clean_eV": -1.77, "largest_move_of_a_slab_atom_Å": 0.33, "wavenumbers_cm-1": "362i 215 228 319 329 414 476 507 624 644 729 756 866 880 931 961 1009 1065 1121 1160 1200 1242 1379 2935 2979 3022 3059", "structure_Å": "C1 0.00 0.00 1.00; C2 1.66 1.00 1.64; H3 2.47 0.57 2.25; C4 1.07 2.20 2.03; H5 1.50 2.79 2.84; C6 -0.37 2.40 1.64; H7 -0.93 3.01 2.36; C8 -0.99 0.99 1.47; H9 -1.50 0.67 2.40; Si(s) 0.03 -1.67 0.20; Ni(s) 1.58 0.10 -0.07; Ni(s) 2.25 2.53 0.15; Si(s) -0.01 3.41 0.02; Si(s) -2.20 1.02 -0.03"}}, "notes_on_the_results": {"doubts": ["CHCHCHCHC* moves an atom of the slab by 1.04 Å, so it doesn't simply lie on the face as that was cut."]}, "run_times": ["a search for a fragment's poses with the learned potential PET-MAD (89 atoms): 948 s on 16 vCPUs (Intel Xeon).", "a search for a step's saddles with the learned potential PET-MAD (89 atoms): 772 s on 16 vCPUs (AMD EPYC).", "rev-vdW-DF2 search for a saddle and its ends in our DFT code, with the learned potential PET-MAD choosing the steps, 2 runs (89 atoms): 391 to 641 s each on 16 vCPUs (AMD EPYC, Intel Xeon).", "rev-vdW-DF2 relaxation of a slab in our DFT code (80 atoms): 40 s on 16 vCPUs (Intel Xeon).", "rev-vdW-DF2 single point on a slab in our DFT code, with a search for lower electronic states, 3 runs (80 to 89 atoms): 38 to 545 s each on 16 vCPUs (AMD EPYC, Intel Xeon).", "r²SCAN+rVV10 single point on a slab in our DFT code, with a search for lower electronic states, 2 runs (80 to 89 atoms): 189 to 477 s each on 16 vCPUs (Intel Xeon).", "optB88-vdW single point on a slab in our DFT code, with a search for lower electronic states, 2 runs (80 to 89 atoms): 35 to 73 s each on 16 vCPUs (AMD EPYC, Intel Xeon).", "RPBE single point on a slab in our DFT code, with a search for lower electronic states, 2 runs (80 to 89 atoms): 28 to 46 s each on 16 vCPUs (AMD EPYC, Intel Xeon).", "searches for saddles and their ends with a learned potential, and not DFT (89 atoms): 25 s on one shared H100.", "rev-vdW-DF2 force constants of an adsorbate by finite differences in our DFT code, 2 runs (89 atoms): 435 to 697 s each on 16 vCPUs (AMD EPYC, Intel Xeon)."]}